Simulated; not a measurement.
{"formula": "C24H23BrO3", "space_group": "P1", "property": "band gap under pressure", "method": {"name": "r²SCAN+rVV10, from cells of slightly less and more volume with the shape and atoms relaxed, at 0 K", "program": "dft", "known_error": "In our tests of r²SCAN on nine mostly stiff crystals without moments, the gap's dE/d ln V was on average 1.0 eV from the measured one and its dE/dP 7 meV per GPa, though a soft crystal's error per GPa can be many times that."}, "notes": ["Its molecules, chains or layers are only weakly bound to one another, so the modulus, and any slope per GPa, is rough.", "The remaining notes are on the crystal's structure and ground state.", "In a crystal of molecules, the gap in r²SCAN+rVV10 was typically 35 to 45% narrower than by G₀W₀ in our tests."], "caution": "Some of these results are doubtful; see the notes after them.", "values": {"gap_slope_with_pressure_meV_per_GPa": -26.3, "gap_slope_with_log_volume_eV": 0.3, "least_direct_gap_slope_with_log_volume_eV": -0.13, "hydrostatic_bulk_modulus_GPa": 11.2}, "structure": {"cell": {"a": 5.729, "b": 8.743, "c": 10.015, "alpha": 94.52, "beta": 98.27, "gamma": 100.32}, "sites": [["C", "1a", 0, 0, 0], ["C", "1a", 0.0087, 0.2859, 0.0339], ["C", "1a", 0.0257, 0.4142, 0.9404], ["C", "1a", 0.0922, 0.873, 0.9541], ["C", "1a", 0.1105, 0.151, 0.9823], ["C", "1a", 0.1568, 0.1125, 0.5477], ["C", "1a", 0.1598, 0.9767, 0.4709], ["C", "1a", 0.2935, 0.8955, 0.8901], ["C", "1a", 0.3143, 0.1738, 0.9194], ["C", "1a", 0.4047, 0.046, 0.8729], ["C", "1a", 0.5549, 0.5913, 0.5024], ["C", "1a", 0.565, 0.9139, 0.2467], ["C", "1a", 0.5636, 0.7735, 0.1739], ["C", "1a", 0.5857, 0.6866, 0.6401], ["C", "1a", 0.6083, 0.5808, 0.7536], ["C", "1a", 0.7628, 0.5051, 0.4947], ["C", "1a", 0.7642, 0.1255, 0.4273], ["C", "1a", 0.7628, 0.9841, 0.3474], ["C", "1a", 0.7623, 0.699, 0.195], ["C", "1a", 0.7811, 0.3988, 0.6076], ["C", "1a", 0.815, 0.4961, 0.7434], ["C", "1a", 0.9588, 0.1886, 0.5258], ["C", "1a", 0.96, 0.7662, 0.2893], ["C", "1a", 0.9639, 0.9079, 0.3686], ["H", "1a", 0.0105, 0.7562, 0.9712], ["H", "1a", 0.1145, 0.7101, 0.3055], ["H", "1a", 0.3024, 0.1635, 0.6288], ["H", "1a", 0.3134, 0.9199, 0.4882], ["H", "1a", 0.3651, 0.7952, 0.8567], ["H", "1a", 0.4023, 0.2912, 0.9071], ["H", "1a", 0.385, 0.506, 0.488], ["H", "1a", 0.4119, 0.9714, 0.2289], ["H", "1a", 0.4087, 0.718, 0.1002], ["H", "1a", 0.4323, 0.744, 0.6464], ["H", "1a", 0.4414, 0.4944, 0.7455], ["H", "1a", 0.5433, 0.6659, 0.4202], ["H", "1a", 0.5629, 0.0641, 0.8237], ["H", "1a", 0.6101, 0.181, 0.4074], ["H", "1a", 0.6172, 0.3092, 0.5976], ["H", "1a", 0.6368, 0.6463, 0.854], ["H", "1a", 0.7437, 0.4377, 0.3959], ["H", "1a", 0.7462, 0.7796, 0.6525], ["H", "1a", 0.7565, 0.5874, 0.1375], ["H", "1a", 0.8234, 0.2477, 0.0484], ["H", "1a", 0.8442, 0.9823, 0.0511], ["H", "1a", 0.9325, 0.5897, 0.5069], ["H", "1a", 0.9871, 0.5778, 0.7588], ["O", "1a", 0.1982, 0.5171, 0.9435], ["O", "1a", 0.8231, 0.392, 0.8501], ["O", "1a", 0.9832, 0.3234, 0.6091], ["Br", "1a", 0.1821, 0.374, 0.2174]], "relaxed_in": "r²SCAN+rVV10", "starting_structure": "a measured one from the Crystallography Open Database"}, "ground_state": {"method": "r²SCAN+rVV10", "program": "dft", "energy_above_hull_meV_per_atom": 169, "band_gap_eV": 2.86, "magnetic_order": "none"}, "notes_on_the_results": {"notes": ["With 2% less and more volume (steps of 0.02 in ln V), and the shape and atoms relaxed, the pressure changes by +0.24 and −0.20 GPa, which is a bulk modulus of 11.2 GPa. Each 1% of volume changes a by 0.59%, b by 0.20% and c by 0.25%, and the angles too.", "The r²SCAN+rVV10 gap changes by −6 meV when squeezed and by +6 meV when stretched, so dE/d ln V is 0.30 eV and dE/dP is −26.3 meV per GPa.", "The least direct gap changes by +2 meV when squeezed and by −3 meV when stretched, so its dE/d ln V is −0.13 eV and its dE/dP is 11.7 meV per GPa.", "A slope of under 1 eV in the volume is within the method's error, so even its sign is unsure.", "The remaining notes are on the crystal's structure and ground state.", "Its volume ends 6% smaller than in the measured structure from which it began. The calculation leaves out thermal and zero-point expansion."]}, "run_times": {"this_property": ["r²SCAN+rVV10 relaxation in a fixed cell, 11 runs (51 atoms, 84 k-points): from 35 s (1 step) to 4.2 min (9 steps) on 16 vCPUs (Intel Xeon), summing to 22 min.", "r²SCAN+rVV10 single point with band energies, 3 runs (51 atoms, 20 k-points, bands at 80 k-points): 34 to 44 s each on 16 vCPUs (Intel Xeon), summing to 1.9 min.", "Together these used 6.5 vCPU-hours."]}}